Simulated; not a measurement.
{"formula": "HfAl2", "space_group": "P6_3/mmc", "property": "surface energy and work function", "of": {"face": "(1 0 -1 1)", "terminations": ["2 Al, with Al at 0.32 Å beneath it as cut", "Hf, with HfAl at 0.69 Å beneath it as cut"]}, "method": {"name": "r²SCAN on a slab", "program": "dft", "known_error": "In our r²SCAN tests, work functions were 0.2 eV too low on average and up to 0.7 (37 faces of 16 crystals), and five elements' mean surface energies within 21% of measurement; compounds' are untested."}, "notes": ["The surface stress is rough: in our test on one face of a metal, it went from 0.8 to 1.9 N/m with the mesh and the thickness.", "The cut breaks 37.2 Hf–Al (3.07 to 3.09 Å), 13.7 Al–Al (2.55 to 2.68 Å) and 5.9 Hf–Hf (3.22 Å) bonds per nm², for the two new faces together.", "The slab's two sides differ, so its energy and stress are their means, and any pair of numbers is in the order of the terminations.", "The slab is bare and stoichiometric. A learned potential (PET-OMat) chose its cut and starting positions, from which r²SCAN relaxed it, with its middle held. A reconstruction may have been missed, and no other thickness was tried.", "The values leave out spin–orbit coupling."], "caution": "The crystal's structure or ground state is in some doubt; see the notes after the results.", "values": {"mean_surface_energy_J_per_m2": 1.85, "work_function_eV": [4.41, 3.54], "mean_tensile_surface_stress_averaged_over_directions_N_per_m": 2.5, "outer_atoms_move_out_from_slab_middle_A": [{"Al": 0.05}, {"Hf": -0.23}]}, "structure": {"cell": {"a": 5.232, "c": 8.645}, "sites": [["Hf", "4f", "1/3", "2/3", 0.0643], ["Al", "2a", 0, 0, 0], ["Al", "6h", 0.8292, 0.6584, 0.25]], "relaxed_in": "r²SCAN", "starting_structure": "a calculated one from the Materials Project", "slab": {"atoms": 36, "thickness_A": 12.0, "surface_cell": {"a": 5.23, "b": 10.11, "gamma": 75.0}}}, "ground_state": {"method": "r²SCAN", "program": "dft", "energy_above_hull_meV_per_atom": 0, "magnetic_order": "none"}, "notes_on_the_results": {"notes": ["Another cut of this face gives 1.84 J/m², as the mean of its two sides.", "Another cut of this face gives 1.9 J/m².", "The remaining notes are on the crystal's structure and ground state.", "Learned potentials relaxed some other structures of this formula and put them higher, and DFT didn't calculate them, so one may still be lower."]}, "run_times": {"this_property": ["The learned potential PET-OMat, first guess at the structure, which DFT may not use (12 atoms): 8 s on 4 vCPUs (Intel Xeon).", "The learned potential PET-OMat, screening and relaxations of candidate slabs, 3 runs (at most 112 atoms): from 62 s (1 face) to 3.2 min (12 faces) on 16 vCPUs, summing to 5.5 min.", "r²SCAN relaxation in a fixed cell (24 atoms, 49 k-points, cell with vacuum, 5 steps): 56 s on 4 vCPUs (Intel Xeon 6975P-C).", "r²SCAN relaxation in a fixed cell (36 atoms, 35 k-points, cell with vacuum, 4 steps): 4 s on one H100 GPU.", "r²SCAN relaxation in a fixed cell, 4 runs (cell with vacuum): from 71 s to 3.5 min (both of those: 72 atoms, 16 k-points, 5 steps) on 16 vCPUs, summing to 8.1 min.", "r²SCAN single point, 5 runs: from 15 s (12 atoms, 968 k-points) to 8.4 min (24 atoms, 612 k-points) on 4 vCPUs, summing to 14 min.", "r²SCAN single point, 5 runs: from 62 s (12 atoms, 1,122 k-points) to 5.3 min (72 atoms, 36 k-points, cell with vacuum) on 16 vCPUs (Intel Xeon), summing to 14 min.", "Together these used 8.5 vCPU-hours and 4 s of an H100.", "These runs were for 6 cuts of its faces together."]}}